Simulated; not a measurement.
{"formula": "WIr2Pt4", "space_group": "C2/m", "property": "relaxed structure and formation energy", "method": {"name": "r²SCAN", "program": "our DFT code", "known_error": "On alloys and other crystals with few anions or none in our tests, it missed measured formation enthalpies by 0.05 eV per atom and volumes by 1.5% on average. Its competing phases and elements may have used any of our builds. Put on one zero, their energies agreed within 0.13 meV per atom in nine of ten, but about one magnetic run in fifty ended in another state."}, "notes": ["A learned potential took the relaxation's first steps, and DFT finished it. No distortion of lower symmetry was looked for, except any that an order of spins or orbitals brings, so the crystal may be unstable against one.", "The values with spin–orbit coupling rest on a further run, with no atom moved. All the others leave it out. In our tests on six compounds, our DFT code and VASP differed by 0.01 eV per atom on average in the coupling's effect on the formation energy.", "The hull is built from a list of measured and predicted phases of these elements, in the same method. Most of those were relaxed by a learned potential and then loosely by DFT, which in a few left the potential's cell as it was.", "In our tests the cohesive energies of 22 transition metals missed by 0.4 eV per atom on average, and a compound carries its elements' errors in proportion.", "The states at the Fermi level are averaged over about 0.1 eV.", "A label such as Pt1 counts that element's sites, in the structure's order.", "The formation energy is relative to bcc W, fcc Ir and fcc Pt.", "Our list of phases has no other structure of this formula, so none was compared."], "values": {"formation_energy_eV_per_atom": -0.178, "energy_above_hull_meV_per_atom": 62, "cohesive_energy_eV_per_atom": 6.6, "band_gap_eV": 0.0, "states_at_fermi_level_per_eV_per_atom": 0.75, "unenhanced_sommerfeld_coefficient_mJ_per_K2_per_mol_of_atoms": 1.78, "density_g_per_cm3": 21.35, "volume_Å3_per_atom": 14.99, "magnetic_order": "none", "formation_energy_with_spin_orbit_eV_per_atom": -0.164, "band_gap_with_spin_orbit_eV": 0.0, "states_at_fermi_level_with_spin_orbit_per_eV_per_atom": 0.72, "dimensions_of_bonding": 3, "is_polar": false, "nearest_neighbours_Å": {"Ir–Ir": 2.67, "Ir–Pt": 2.68, "Pt–Pt": 2.72, "W–Ir": 2.72}, "neighbours": {"W": "6 Ir (4 at 2.72 and 2 at 2.76 Å) and 6 Pt (2 at 2.73 and 4 at 2.74 Å) [cuboctahedron]", "Ir": "2 Ir at 2.67 Å, 7 Pt at 2.68 to 2.90 Å and 3 W (2 at 2.72 and 1 at 2.76 Å) [cuboctahedron]", "Pt1": "8 Pt at 2.72 to 2.94 Å, 1 W at 2.73 Å and 3 Ir (2 at 2.77 and 1 at 2.90 Å) [cuboctahedron]", "Pt2": "4 Ir (1 at 2.68, 1 at 2.73 and 2 at 2.82 Å), 6 Pt (2 at 2.74, 2 at 2.77 and 2 at 2.87 Å) and 2 W at 2.74 Å [cuboctahedron]"}, "shortest_distances_of_other_pairs_Å": {"W–W": 3.89}, "lowest_mixture_of_other_formulas": [{"formula": "WPt8", "space_group": "I4/mmm", "share_of_atoms": 0.643, "formation_energy_eV_per_atom": -0.208, "structure_is_from": "OQMD"}, {"formula": "WIr3", "space_group": "P6_3/mmc", "share_of_atoms": 0.229, "formation_energy_eV_per_atom": -0.367, "structure_is_from": "the Materials Project"}, {"formula": "WIr8", "space_group": "I4/mmm", "share_of_atoms": 0.129, "formation_energy_eV_per_atom": -0.169, "structure_is_from": "Alexandria"}], "energy_above_that_mixture_meV_per_atom": 62}, "structure": {"cell": {"a": 8.745, "b": 3.895, "c": 6.238, "beta": 99.03}, "sites": [["W", "2a", 0, 0, 0], ["Ir", "4i", 0.2885, 0, 0.8715], ["Pt", "4i", 0.1488, 0, 0.4188], ["Pt", "4i", 0.4355, 0, 0.2826]], "relaxed_in": "r²SCAN", "before_relaxation": {"source": "a calculated one from the Alexandria database", "space_group": "C2/m", "cell": {"a": 8.814, "b": 3.923, "c": 6.285, "beta": 98.92}, "sites": [["W", "2a", 0, 0, 0], ["Ir", "4i", 0.2885, 0, 0.8709], ["Pt", "4i", 0.1486, 0, 0.419], ["Pt", "4i", 0.435, 0, 0.2821]]}}, "notes_on_the_results": {"notes": ["No lower state came from starting with parallel or opposed spins."]}, "run_times": {"relaxation_and_ground_state": ["The learned potential PET-MAD, first guess at the structure, which DFT may not use (7 atoms): 13 s on 4 vCPUs (Intel Xeon).", "Our DFT code, r²SCAN single point, 7 runs (7 atoms): from 9 s (100 k-points, spin-polarised) to 29 s (320 k-points, spin-polarised, light settings) on 4 vCPUs (AMD EPYC), summing to 1.8 min.", "Our DFT code, r²SCAN single point, 5 runs: from 11 s (7 atoms, 864 k-points) to 41 s (14 atoms, 192 k-points, spin-polarised, light settings) on 16 vCPUs, summing to 1.8 min.", "Our DFT code, r²SCAN relaxation (7 atoms, 400 k-points, 6 steps): 10 s on 16 vCPUs (AMD EPYC).", "Our DFT code, r²SCAN single point with band energies (7 atoms, 480 k-points, bands at 593 k-points): 13 s on 16 vCPUs (AMD EPYC).", "Our DFT code, r²SCAN single point with density of states (7 atoms, 240 k-points, 1,920-point k-mesh for the density of states): 11 s on 16 vCPUs (Intel Xeon).", "Our DFT code, r²SCAN+SOC single point with density of states (7 atoms, 240 k-points, 1,920-point k-mesh for the density of states): 31 s on 16 vCPUs (AMD EPYC).", "Together these used 55 vCPU-minutes."]}}